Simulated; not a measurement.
{"formula": "Sc3GaO6", "space_group": "Cmc2_1", "property": "elastic stiffness", "method": {"name": "r²SCAN, from the stresses under strains of about 1% with the atoms relaxed, at 0 K", "program": "dft", "known_error": "In our tests of r²SCAN on semiconductors and insulators without moments, the bulk modulus was typically 6% from the measured one (167 crystals), and the shear modulus 4%, mostly too high (57)."}, "notes": ["The constants are the independent ones, in Voigt's notation, with x along a and y in the plane of a and b.", "The first three moduli are a polycrystal's, as Hill's means of Reuss's and Voigt's bounds, and they give the sound speeds and the Debye temperature. The hydrostatic bulk modulus is a single crystal's, in the limit of zero pressure. The minimum conductivity is Cahill's estimate of what vibrations alone would carry in the same solid fully disordered, at high temperature, and isn't the crystal's.", "An elastically stable crystal can still have unstable vibrations.", "The remaining notes are on the crystal's structure and ground state.", "The gap in r²SCAN is typically 20 to 30% too narrow, by our tests."], "caution": "The crystal's structure or ground state is in some doubt; see the notes after the results.", "values": {"bulk_modulus_GPa": 173, "shear_modulus_GPa": 73.6, "young_modulus_GPa": 193, "poisson_ratio": 0.31, "elastically_stable": true, "elastic_constants_GPa": {"C11": 347, "C12": 79.5, "C13": 98.0, "C22": 292, "C23": 91.4, "C33": 400, "C44": 64.6, "C55": 62.4, "C66": 32.5}, "density_g_per_cm3": 4.52, "hydrostatic_bulk_modulus_GPa": 172, "bulk_modulus_bounds_GPa": [172, 175], "shear_modulus_bounds_GPa": [64.0, 83.2], "universal_anisotropy_index": 1.5, "bulk_over_shear_modulus": 2.36, "young_moduli_along_x_y_z_GPa": [311, 261, 355], "linear_compressibilities_along_x_y_z_per_TPa": [1.91, 2.44, 1.47], "longitudinal_sound_speed_km_per_s": 7.75, "transverse_sound_speed_km_per_s": 4.04, "mean_sound_speed_km_per_s": 4.52, "debye_temperature_K": 604, "minimum_lattice_thermal_conductivity_W_per_m_K": 1.8}, "structure": {"cell": {"a": 8.285, "b": 10.42, "c": 5.117}, "sites": [["Sc", "4a", 0, 0.0995, 0], ["Sc", "8b", 0.1929, 0.3967, 0.0573], ["Ga", "4a", 0, 0.3038, 0.5798], ["O", "4a", 0, 0.2844, 0.227], ["O", "4a", 0, 0.4625, 0.7453], ["O", "8b", 0.1617, 0.0236, 0.2779], ["O", "8b", 0.1639, 0.2288, 0.7737]], "relaxed_in": "r²SCAN", "starting_structure": "a calculated one from the Alexandria database"}, "ground_state": {"method": "r²SCAN", "program": "dft", "energy_above_hull_meV_per_atom": 61, "magnetic_order": "none"}, "notes_on_the_results": {"notes": ["The remaining notes are on the crystal's structure and ground state.", "Another structure of this formula, one from Alexandria in space group R-3, lies 50 meV per atom below the crystal."]}, "run_times": {"this_property": ["r²SCAN relaxation in a fixed cell for the elastic constants, 7 runs (20 atoms, 90 k-points): from 14 s (2 steps) to 32 s (5 steps) on 16 vCPUs, summing to 3.1 min."]}}